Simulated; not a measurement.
{"formula": "BiSbO3", "space_group": "R-3", "property": "relaxed structure and formation energy", "method": {"name": "r²SCAN+rVV10", "program": "dft", "known_error": "On layered crystals in our tests, it missed measured formation enthalpies by 0.08 eV per atom and volumes by 1.9% on average. Its competing phases and elements may have used any of our builds. Put on one zero, their energies agreed within 0.13 meV per atom in nine of ten, but about one magnetic run in fifty ended in another state."}, "notes": ["A learned potential took the relaxation's first steps, and DFT finished it. No distortion of lower symmetry was looked for, except any that an order of spins or orbitals brings, so the crystal may be unstable against one.", "The values with spin–orbit coupling rest on a further run, with no atom moved. All the others leave it out. In our tests on four compounds of Pb, formation energies lay 0.12 eV per atom below measured enthalpies on average without the coupling, and 0.03 below with it.", "The hull is built from a list of measured and predicted phases of these elements, in the same method. Most of those were relaxed by a learned potential and then loosely by DFT, which in a few left the potential's cell as it was.", "Without spin–orbit coupling, which lowers free atoms of Tl, Pb, Bi and Po, the cohesive energy is too high.", "The formation energy is relative to rhombohedral Bi, rhombohedral Sb and O₂ molecules.", "The relaxed crystal is itself among the listed phases, one from the Materials Project.", "Without spin–orbit coupling, a wide gap in r²SCAN+rVV10 of an oxide of Bi is typically within about 10% of the measured edge of absorption.", "With spin–orbit coupling a gap in r²SCAN+rVV10 is usually too narrow, so it needn't be nearer the real one than the gap without."], "caution": "Some of these results are doubtful; see the notes after them.", "values": {"formation_energy_eV_per_atom": -1.3, "energy_above_hull_meV_per_atom": 137, "cohesive_energy_eV_per_atom": 4.08, "band_gap_eV": 2.47, "gap_is_direct": false, "least_direct_gap_eV": 2.91, "density_g_per_cm3": 8.05, "volume_Å3_per_atom": 15.62, "magnetic_order": "none", "formation_energy_with_spin_orbit_eV_per_atom": -1.203, "band_gap_with_spin_orbit_eV": 2.17, "least_direct_gap_with_spin_orbit_eV": 2.63, "dimensions_of_bonding": 3, "is_polar": false, "nearest_neighbours_Å": {"Sb–O": 2.06, "Bi–O": 2.28}, "neighbours": {"Bi": "6 O (3 at 2.28 and 3 at 2.48 Å)", "Sb": "6 O (3 at 2.06 and 3 at 2.65 Å) [SbO₃ trigonal pyramid]", "O": "2 Sb at 2.06 and 2.65 Å and 2 Bi at 2.28 and 2.48 Å"}, "shortest_distances_of_other_pairs_Å": {"Bi–Sb": 3.06, "Bi–Bi": 3.5, "Sb–Sb": 3.72}, "lowest_mixture_of_other_formulas": [{"formula": "BiSbO4", "space_group": "C2/c", "share_of_atoms": 0.72, "formation_energy_eV_per_atom": -1.592, "structure_is_from": "the Materials Project"}, {"formula": "Sb2O3", "space_group": "Pccn", "share_of_atoms": 0.2, "formation_energy_eV_per_atom": -1.449, "structure_is_from": "the Materials Project"}, {"formula": "Bi", "share_of_atoms": 0.08}], "energy_above_that_mixture_meV_per_atom": 137}, "structure": {"cell": {"a": 6.346, "c": 13.432}, "sites": [["Bi", "6c", 0, 0, 0.1302], ["Sb", "6c", 0, 0, 0.3578], ["O", "18f", 0.0214, 0.2517, 0.7442]], "relaxed_in": "r²SCAN+rVV10", "before_relaxation": {"source": "a calculated one from the Materials Project", "space_group": "R-3", "cell": {"a": 6.401, "c": 14.101}, "sites": [["Bi", "6c", 0, 0, 0.1332], ["Sb", "6c", 0, 0, 0.3523], ["O", "18f", 0.0236, 0.2556, 0.7452]]}}, "notes_on_the_results": {"notes": ["Through its 6 O, Bi shares a face with 1 Sb, edges with 3 Bi, and corners with 9 Sb. Through its 6 O, Sb shares a face with 1 Bi, edges with 3 Sb, and corners with 9 Bi.", "The strongest bonds, judged by their lengths, form layers, but the longer bonds between those add up to enough for the network to count as three-dimensional. They wouldn't if all were about 0.1 Å longer, so calling it three-dimensional says little about how firmly the layers hold.", "Another structure of this formula, one built by analogy with a form of SbAsO₃, in space group Pnnm, lies 47 meV per atom below the crystal. That structure has a formation energy of −1.347 eV per atom and 17.5 Å³ per atom, and is listed with 20 atoms in its primitive cell. On its own mesh of k-points, that structure's gap is 3.3 eV in r²SCAN+rVV10.", "The Sb₂O₃ in the mixture lies 4 meV per atom below its usual form, which is in space group Fd-3m (COD 9007609).", "No moments survive from a start with parallel spins.", "The band gap is indirect, from Γ to the zone-boundary point k = (0, 0, 1.5). The least direct gap lies at the zone-boundary point k = (0, 0.5, 1). Here k is in the reciprocal axes of the conventional cell."]}, "run_times": {"relaxation_and_ground_state": ["The learned potential PET-MAD, first guess at the structure, which DFT may not use (10 atoms): 10 s on 4 vCPUs (Intel Xeon).", "r²SCAN+rVV10 single point, 2 runs (10 atoms): 4 s (50 k-points) and 8 s (4×4×4 k-mesh, spin-polarised) on 4 vCPUs (AMD EPYC).", "r²SCAN+rVV10 relaxation (10 atoms, 4×4×4 k-mesh, 9 steps): 16 s on 4 vCPUs (Intel Xeon).", "r²SCAN+rVV10 relaxation (10 atoms, 7×7×7 k-mesh, 2 steps): 7 s on 16 vCPUs (Intel Xeon).", "r²SCAN+rVV10 single point with band energies, 3 runs (10 atoms, 4×4×4 k-mesh): from 6 s (bands at 15 k-points) to 19 s (bands at 65 k-points) on 4 vCPUs, summing to 37 s.", "r²SCAN+rVV10+SOC single point with band energies, 2 runs (10 atoms, 50 k-points): 4 s (with a search for the band edges over many further k-points) and 8 s (bands at 10 k-points) on 16 vCPUs.", "Together these used 10 vCPU-minutes."]}}